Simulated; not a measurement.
{"formula": "NiAuF", "space_group": "Pmn2_1", "property": "orbital make-up of the electronic states", "method": {"name": "r²SCAN, with Löwdin's projections of the states", "program": "our DFT code", "known_error": "In our tests on 61 crystals, our DFT code and VASP agreed within 0.05 eV on a centre and 1 point on a share nine times in ten, but another choice of orbitals often changes a share by 10 to 60% of itself, and typically moves a centre by 0.1 eV, or by 0.3 for an early metal's d and 0.7 for a metal's p."}, "notes": ["Our DFT code projects the states on free atoms' orbitals, made orthogonal by Löwdin's method, and our own script averages over energy, so counts and shares are approximate.", "A shell's centre is the mean energy of the middle 80% of its filled states, over all its element's atoms, and its marks are the means around their 10% and 90% points. Its count includes its share of the bonds, so a formally empty shell has one too.", "What a shell has below the lowest energy that is counted, as in the 2s bands of N, O and F, is left out, so its count can be short.", "Energies are from the Fermi level, and states are counted down to −12 eV. A shell may have gaps between its marks, so its centre is a mean and needn't be a level. Weight in a distant band can pull a mark far out, and the centre too.", "Densities of states are of both spins, and are converged to about 5%, except beside narrow peaks and in dips. Those at the Fermi level are averaged over about 0.1 eV, so beside a steep edge they take in its tail.", "The rest of the states lies in shells that aren't named, such as most elements' outer s, or in no orbital, as between the atoms. Most metals' empty p shells aren't projected on, so their neighbours' counts and shares take in part of that weight.", "These states are calculated without spin–orbit coupling, which would split Au 5d.", "The remaining notes are on the crystal's structure and ground state.", "Without a U, r²SCAN can turn an insulating oxide or halide with moments into a metal.", "r²SCAN can give a metal moments that are too large, or that the real one lacks, and can choose the wrong order."], "values": {"filled_shells": {"Ni 3d": {"electrons_per_atom": 8.4, "centre_eV": -2.73, "lower_mark_eV": -5.5, "upper_mark_eV": -1.6}, "Au 5d": {"electrons_per_atom": 9.7, "centre_eV": -4.43, "lower_mark_eV": -6.3, "upper_mark_eV": -2.5}, "F 2p": {"electrons_per_atom": 5.7, "centre_eV": -6.64, "lower_mark_eV": -8.0, "upper_mark_eV": -3.9}}, "states_at_the_fermi_level_per_eV_per_atom": 0.27, "mean_states_per_eV_per_atom_in_ranges_from_the_fermi_level": {"−1.5 to 0 eV": 0.23, "−0.3 to 0 eV": 0.28, "0 to 0.3 eV": 0.27, "0 to 1.5 eV": 0.44}, "shares_at_the_fermi_level_percent": {"Ni 3d": 53, "Au 5d": 11, "F 2p": 4, "the rest": 33}, "states_at_the_fermi_level_per_eV_per_atom_of_its_element": {"Ni 3d": 0.43, "Au 5d": 0.086, "F 2p": 0.03}}, "structure": {"cell": {"a": 2.846, "b": 6.611, "c": 4.603}, "sites": [["Ni", "2a", 0, 0.1862, 0], ["Au", "2a", 0, 0.5701, 0.1838], ["F", "2a", 0, 0.9452, 0.7409]], "relaxed_in": "r²SCAN", "starting_structure": "a calculated one from the Alexandria database"}, "ground_state": {"method": "r²SCAN", "program": "our DFT code", "energy_above_hull_meV_per_atom": 266, "magnetic_order": "antiferromagnetic"}, "notes_on_the_results": {"notes": ["Within 1.5 eV of the Fermi level the density of states, per eV and atom and averaged over about 0.1 eV, is highest (1.11) at +0.75 eV. It stays above half of that from +0.58 to +0.93 eV. Within 1.5 eV of the Fermi level it is lowest (0.19) at −0.95 eV."]}, "run_times": {"this_property": ["Our DFT code, r²SCAN single point with density of states (6 atoms, 576 k-points, 3,220-point k-mesh for the density of states, spin-polarised): 76 s on 16 vCPUs (AMD EPYC)."]}}